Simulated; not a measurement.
{"series": "Si on As's site in different crystals, at a charge of −1, as a scatterer of heat", "what_changes": "the host, in order of its own conductivity", "about": "These values are gathered from the members' own records, and the series may have further members that aren't given here. A pair of members is compared in the methods that have both. The methods disagree on it if two put it in opposite orders, each by more than any stated margin, and it's otherwise too close to tell if one is within that margin. Signs are counted likewise. A percentage is null where the mean size is within the margin. Agreement between methods doesn't show that they're right.", "quantities": [{"quantity": "the thermal resistivity that 1e20 defects per cm³ add at 300 K, in m K/kW", "methods_and_checks": ["Each value is from VASP's force constants in that method, our T-matrix for one defect, and phono3py's Boltzmann equation, with our own sum over the three lowest branches. HSE06 and PBEsol take part of their force constants from r²SCAN, so the three aren't independent. Scattering by free carriers is left out, and for dopants that give them the measured added resistivity is typically four times r²SCAN's. For other impurities r²SCAN's is typically off by a factor of 1.6, either way. Both missed our pass mark of 1.5. Defects nearly always lower the conductivity, so the tally of signs says little here."], "members": [{"member": "InAs", "r²SCAN": 6.2, "HSE06": 5.25, "PBEsol": 7.68}, {"member": "GaAs", "r²SCAN": 3.92, "HSE06": 3.69, "PBEsol": 3.92}, {"member": "AlAs", "r²SCAN": 5.4, "HSE06": 5.38, "PBEsol": 5.36}, {"member": "BAs", "r²SCAN": 3.31, "HSE06": 3.17, "PBEsol": 3.31}], "agreement": {"all methods": {"on_each_member's_sign": {"agree": 4, "disagree": 0}, "on_each_pair's_order": {"agree": 5, "disagree": 1}}, "HSE06 against r²SCAN": {"on_each_member's_sign": {"agree": 4, "disagree": 0}, "on_each_pair's_order": {"agree": 5, "disagree": 1}, "mean_difference": -0.335, "mean_absolute_difference_as_percent_of_the_mean_size": 7.1, "mean_absolute_difference_in_changes_between_members_as_percent_of_their_mean_size": 28.4}, "PBEsol against r²SCAN": {"on_each_member's_sign": {"agree": 4, "disagree": 0}, "on_each_pair's_order": {"agree": 6, "disagree": 0}, "mean_difference": 0.36, "mean_absolute_difference_as_percent_of_the_mean_size": 8.1, "mean_absolute_difference_in_changes_between_members_as_percent_of_their_mean_size": 44.9}}}, {"quantity": "the fall in the conductivity, as a mean over directions, at 300 K with 1e20 defects per cm³, in per cent", "methods_and_checks": ["Each value is from VASP's force constants in that method, our T-matrix for one defect, and phono3py's Boltzmann equation, with our own sum over the three lowest branches. HSE06 and PBEsol take part of their force constants from r²SCAN, so the three aren't independent. Scattering by free carriers is left out, and for dopants that give them the measured added resistivity is typically four times r²SCAN's. For other impurities r²SCAN's is typically off by a factor of 1.6, either way. Both missed our pass mark of 1.5. Defects nearly always lower the conductivity, so the tally of signs says little here."], "members": [{"member": "InAs", "r²SCAN": 13.6, "HSE06": 13.0, "PBEsol": 14.2}, {"member": "GaAs", "r²SCAN": 14.5, "HSE06": 14.7, "PBEsol": 12.6}, {"member": "AlAs", "r²SCAN": 35.1, "HSE06": 34.9, "PBEsol": 27.4}, {"member": "BAs", "r²SCAN": 82.7, "HSE06": 83.7, "PBEsol": 80.5}], "agreement": {"margin": 1.0, "all methods": {"on_each_member's_sign": {"agree": 4, "disagree": 0}, "on_each_pair's_order": {"agree": 5, "disagree": 1}}, "HSE06 against r²SCAN": {"on_each_member's_sign": {"agree": 4, "disagree": 0}, "on_each_pair's_order": {"agree": 5, "disagree": 0, "too_close_to_tell": 1}, "mean_difference": 0.1, "mean_absolute_difference_as_percent_of_the_mean_size": 1.4, "mean_absolute_difference_in_changes_between_members_as_percent_of_their_mean_size": 2.3}, "PBEsol against r²SCAN": {"on_each_member's_sign": {"agree": 4, "disagree": 0}, "on_each_pair's_order": {"agree": 5, "disagree": 0, "too_close_to_tell": 1}, "mean_difference": -2.8, "mean_absolute_difference_as_percent_of_the_mean_size": 8.5, "mean_absolute_difference_in_changes_between_members_as_percent_of_their_mean_size": 11.1}}}, {"quantity": "the guest's mean stiffness against being moved alone, as a change in per cent from that of the atom that it replaces", "methods_and_checks": ["Each value is from VASP's force constants in that method, our T-matrix for one defect, and phono3py's Boltzmann equation, with our own sum over the three lowest branches. HSE06 and PBEsol take part of their force constants from r²SCAN, so the three aren't independent. Scattering by free carriers is left out, and for dopants that give them the measured added resistivity is typically four times r²SCAN's. For other impurities r²SCAN's is typically off by a factor of 1.6, either way. Both missed our pass mark of 1.5."], "members": [{"member": "InAs", "r²SCAN": 14.0, "HSE06": 13.0, "PBEsol": 13.0}, {"member": "GaAs", "r²SCAN": 15.0, "HSE06": 13.0, "PBEsol": 13.0}, {"member": "AlAs", "r²SCAN": 13.0, "HSE06": 12.0, "PBEsol": 13.0}, {"member": "BAs", "r²SCAN": -1.0, "HSE06": -3.0, "PBEsol": -2.0}], "agreement": {"margin": 2.0, "all methods": {"on_each_member's_sign": {"agree": 3, "disagree": 0, "too_close_to_tell": 1}, "on_each_pair's_order": {"agree": 3, "disagree": 0, "too_close_to_tell": 3}}, "HSE06 against r²SCAN": {"on_each_member's_sign": {"agree": 3, "disagree": 0, "too_close_to_tell": 1}, "on_each_pair's_order": {"agree": 3, "disagree": 0, "too_close_to_tell": 3}, "mean_difference": -1.5, "mean_absolute_difference_as_percent_of_the_mean_size": 14.0, "mean_absolute_difference_in_changes_between_members_as_percent_of_their_mean_size": 8.2}, "PBEsol against r²SCAN": {"on_each_member's_sign": {"agree": 3, "disagree": 0, "too_close_to_tell": 1}, "on_each_pair's_order": {"agree": 3, "disagree": 0, "too_close_to_tell": 3}, "mean_difference": -1.0, "mean_absolute_difference_as_percent_of_the_mean_size": 9.3, "mean_absolute_difference_in_changes_between_members_as_percent_of_their_mean_size": 12.2}}}]}